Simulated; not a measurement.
{"material": "amorphous Ge₂₄Te₇₆", "family": "selector and phase-change alloys", "design": {"base": "Te", "second": "Ge", "second_percent": 24, "third": null, "third_percent": 0, "fourth": null, "fourth_percent": 0}, "nominal_atomic_percent": {"Ge": 24.0, "Te": 76.0}, "method": "One cell of this glass, which learned potentials quenched from the melt and DFT then relaxed. One cell's values scatter about the glass's. The melts were cooled under a load, which was chosen to bring six trial glasses near their measured densities. So fast a quench leaves more disorder than a real glass has, and the composition may really crystallise or unmix. VASP then calculated the cells in r²SCAN+rVV10 at one k-point, without spin. A cell counts as relaxed if no force is over 0.15 eV/Å. A learned potential proposes how the ions follow a strain or a field, and directions in which it slides are pinned. That can leave one cell's modulus a fifth too high. The moduli are Voigt's averages, an upper bound. Neighbours are counted within 0.4 Å of the sum of their covalent radii but not across four-membered rings, and their means are over the atoms. The mean bond length averages each kind of bond's median. The formation energy is from the elements' crystals and molecules, whose runs had their own cutoff and k-meshes, with no correction. The electrons' responses are plain r²SCAN's. The spectrum is of independent electrons on a finer mesh, with the empty bands raised by HSE06's shift. Tauc's line is fitted where α is 100,000 to 400,000 per cm. The index is at 1550 nm, from that spectrum alone. The index leaves out the defects' absorption, below the Tauc gap or under 0.25 eV in r²SCAN. A nearly gapless cell's index can be a fifth from the others'.", "check_against_measurements": {"summary": "Against measurements on chalcogenide films and glasses, this method's mean error, and its root-mean-square error in a change, were: density 3% low and 4% (32 cases, and 1 with no value); Young's modulus 14% low and 20% (32 cases); index 7% high and 11% (18 cases); dielectric constant κ 4% high and 24% (8 cases, and 2 with no value); Tauc gap 22% low and 29% (27 cases). Over amorphous materials of all sorts, they were 1% high and 2% for 50 bond lengths, and 1% high and 13% for 53 coordination numbers. Between like materials the Tauc gap did no better than predicting no change. There were too few cases to judge dielectric constant κ. No formation energy or thermal conductivity was compared.", "properties": {"density": {"bar": "met", "least_change_taken_as_resolved": "10%"}, "Young's modulus": {"bar": "missed, with an error in a change of 20%, against a bar of 13% and 44% for predicting no change", "least_change_taken_as_resolved": "22%"}, "refractive index": {"bar": "missed, with an error in a change of 11%, against a bar of 3.5% and 22% for predicting no change", "least_change_taken_as_resolved": "13%"}, "mean bond length": {"bar": "missed, with an error in a change of 2.7% among films, against a bar of 2% and 22% for predicting no change", "least_change_taken_as_resolved": "4%"}, "mean coordination number": {"bar": "missed, with an error in a change of 13% (15% among films), against a bar of 10% and 69% for predicting no change", "least_change_taken_as_resolved": "17%"}}, "failed": {"Tauc gap, between like materials": "an error in a change of 29%, against a bar of 9% and 24% for predicting no change"}}, "atoms_in_the_cell": {"Ge": 24, "Te": 76}, "density_g_per_cm3": 5.216, "youngs_modulus_gpa": 15.665, "mean_coordination": 2.58, "mean_bond_length_angstrom": 2.698, "formation_energy_ev_per_atom": 0.075, "static_dielectric_constant": 22.656, "refractive_index": 4.115, "tauc_gap_ev": 0.675, "bulk_modulus_gpa": 12.32, "shear_modulus_gpa": 6.081, "electronic_dielectric_constant": 13.686, "hse06_gap_between_levels_at_gamma_ev": 0.756, "failures": [], "structure_from_the_learned_potential": {"cubic_cell_side_angstrom": 15.104, "positions_angstrom": {"Ge": [[11.43, 6.062, 6.654], [5.115, 12.16, 9.761], [8.303, 13.796, 7.829], [7.364, 7.732, 2.437], [0.59, 5.321, 0.959], [3.083, 10.821, 6.979], [9.614, 2.463, 14.701], [6.035, 1.582, 0.332], [10.585, 4.71, 2.714], [1.33, 4.994, 12.417], [13.026, 14.369, 11.26], [1.481, 11.318, 12.236], [1.372, 8.169, 14.709], [5.957, 3.736, 12.547], [7.858, 4.676, 5.816], [4.977, 4.505, 9.036], [4.54, 3.049, 5.122], [3.789, 8.853, 9.774], [11.609, 8.424, 9.716], [8.445, 8.874, 14.66], [13.622, 13.501, 0.219], [8.566, 6.424, 8.91], [11.672, 9.547, 13.446], [14.348, 6.244, 4.549]], "Te": [[3.944, 0.57, 1.596], [6.425, 0.028, 13.333], [8.601, 3.32, 12.346], [4.958, 5.632, 5.088], [13.353, 9.241, 11.494], [14.451, 4.605, 8.573], [3.157, 13.353, 6.396], [0.086, 8.397, 2.979], [8.308, 1.317, 1.6], [4.917, 13.168, 14.74], [14.352, 13.65, 9.061], [9.49, 9.939, 9.529], [6.576, 11.919, 1.518], [3.146, 13.806, 9.254], [9.552, 1.207, 10.363], [10.97, 5.881, 9.787], [6.4, 0.46, 7.556], [6.513, 14.003, 3.409], [5.428, 5.943, 11.294], [0.117, 11.84, 5.307], [6.12, 7.838, 0.113], [7.946, 5.114, 2.88], [7.505, 13.128, 10.274], [9.107, 13.565, 4.261], [0.155, 7.418, 8.227], [14.675, 4.132, 2.944], [1.526, 10.208, 8.998], [11.124, 2.462, 3.898], [1.319, 3.436, 14.468], [0.582, 0.954, 9.493], [3.278, 2.954, 2.868], [12.776, 9.894, 0.756], [13.79, 12.349, 12.971], [6.26, 9.073, 4.456], [4.271, 6.664, 7.615], [11.341, 4.372, 0.247], [8.679, 11.743, 6.271], [13.681, 14.175, 5.017], [13.065, 0.902, 0.639], [12.093, 2.258, 9.866], [5.47, 10.226, 8.005], [1.993, 10.691, 14.875], [5.636, 4.117, 15.065], [10.338, 3.366, 6.391], [11.633, 12.343, 1.401], [0.113, 0.222, 2.961], [7.51, 8.125, 10.521], [4.276, 1.923, 11.689], [3.289, 2.4, 7.301], [11.72, 6.776, 3.881], [14.063, 7.034, 14.847], [10.751, 14.725, 8.055], [2.219, 9.202, 5.125], [2.461, 7.359, 12.512], [6.907, 1.82, 5.153], [4.102, 10.296, 3.278], [0.996, 1.145, 6.305], [0.747, 13.026, 1.49], [10.146, 7.5, 13.26], [7.705, 4.022, 8.705], [14.088, 3.089, 6.226], [8.95, 7.302, 6.48], [10.451, 11.872, 13.101], [4.396, 10.638, 11.805], [2.555, 13.823, 12.382], [2.427, 3.731, 10.426], [12.948, 8.783, 7.486], [13.299, 10.081, 4.213], [0.499, 0.647, 12.334], [2.611, 6.9, 1.551], [7.83, 10.932, 13.16], [12.886, 3.025, 12.444], [10.942, 12.772, 10.311], [14.016, 5.522, 11.587], [11.141, 0.588, 13.62], [9.51, 9.102, 1.925]]}}, "structure_relaxed_by_dft": {"cubic_cell_side_angstrom": 15.386, "positions_angstrom": {"Ge": [[11.735, 6.072, 6.868], [5.172, 12.255, 10.06], [7.961, 14.128, 8.193], [7.654, 7.757, 2.481], [0.481, 5.415, 0.829], [3.192, 10.951, 7.078], [9.719, 2.69, 15.161], [6.224, 1.673, 0.365], [10.812, 4.912, 2.822], [1.241, 4.995, 12.508], [12.921, 14.899, 11.251], [1.721, 11.454, 12.281], [1.266, 8.268, 14.699], [6.118, 3.917, 12.849], [8.07, 4.738, 6.103], [5.081, 4.579, 9.29], [4.681, 3.092, 5.331], [3.823, 8.879, 9.87], [11.947, 8.504, 10.051], [8.776, 8.943, 14.975], [13.631, 13.782, 0.221], [8.826, 6.596, 9.064], [11.929, 9.796, 13.643], [14.826, 6.432, 4.505]], "Te": [[4.172, 0.574, 1.626], [6.69, 0.278, 13.534], [8.781, 3.516, 12.711], [5.063, 5.697, 5.316], [13.709, 9.454, 11.788], [14.613, 4.511, 8.706], [3.208, 13.519, 6.656], [0.188, 8.559, 2.875], [8.382, 1.354, 1.818], [5.362, 13.576, 14.893], [14.39, 13.949, 9.232], [9.858, 10.057, 9.695], [7.41, 12.645, 1.133], [3.24, 13.988, 9.464], [9.444, 1.349, 10.655], [11.188, 5.97, 10.09], [6.07, 0.55, 8.007], [6.801, 14.516, 3.32], [5.637, 6.085, 11.497], [0.026, 12.096, 5.367], [6.436, 7.934, 0.148], [8.175, 5.222, 3.073], [7.63, 13.06, 10.593], [9.251, 13.781, 4.474], [0.153, 7.217, 8.314], [15.153, 4.239, 2.988], [1.574, 10.151, 8.975], [11.264, 2.634, 3.974], [1.193, 3.505, 14.632], [0.557, 0.781, 9.792], [3.689, 3.02, 2.922], [13.028, 10.021, 0.661], [13.781, 12.92, 13.115], [6.515, 9.102, 4.48], [4.185, 6.673, 7.819], [11.551, 4.569, 0.344], [8.128, 12.211, 6.405], [13.984, 14.42, 5.001], [13.178, 0.93, 0.714], [11.97, 2.471, 10.102], [5.523, 10.357, 8.214], [1.77, 10.804, 14.955], [5.78, 4.22, 0.02], [10.535, 3.419, 6.53], [11.799, 12.382, 1.434], [0.113, 0.191, 2.889], [7.806, 8.386, 10.624], [4.424, 2.055, 12.03], [3.168, 2.552, 7.386], [12.063, 6.851, 4.12], [14.288, 7.065, 14.882], [10.374, 15.161, 8.289], [2.405, 9.439, 5.102], [2.442, 7.341, 12.576], [7.037, 1.884, 5.73], [4.356, 10.329, 3.335], [0.943, 1.212, 6.369], [0.587, 13.347, 1.332], [10.407, 7.717, 13.37], [7.846, 4.228, 8.883], [14.512, 3.262, 6.072], [9.311, 7.389, 6.607], [10.847, 12.216, 13.277], [4.372, 10.617, 12.019], [2.803, 13.95, 12.724], [2.542, 3.722, 10.644], [13.273, 8.736, 7.783], [13.688, 10.122, 4.378], [0.739, 0.426, 12.567], [2.515, 7.038, 1.282], [8.102, 11.146, 13.78], [12.961, 3.09, 12.655], [10.958, 13.149, 10.445], [14.209, 5.515, 11.592], [11.226, 0.807, 13.991], [9.908, 8.951, 1.959]]}}, "run_times": ["melt and quench on a learned NEP in LAMMPS, and an anneal on PET-MAD-S 1.6, 6 runs (100 atoms): 872 to 1,096 s each on 4 vCPUs (AMD EPYC).", "r²SCAN+rVV10 relaxation in VASP, 6 runs (100 atoms): 764 to 2,075 s each on 16 vCPUs (AMD EPYC, Intel Xeon).", "r²SCAN response to a field in VASP, 4 runs (100 atoms): 1,755 to 3,800 s each on 16 vCPUs (AMD EPYC, Intel Xeon).", "r²SCAN+rVV10 force constants in VASP, 4 runs (100 atoms): 500 to 889 s each on 16 vCPUs (AMD EPYC, Intel Xeon).", "r²SCAN+rVV10 elastic constants in VASP, 6 runs (100 atoms): 815 to 1,990 s each on 16 vCPUs (AMD EPYC, Intel Xeon).", "HSE06 levels in VASP, 4 runs (100 atoms): 275 to 315 s each on 16 vCPUs (AMD EPYC, Intel Xeon).", "r²SCAN optical spectrum in VASP, 4 runs (100 atoms): 399 to 823 s each on 16 vCPUs (AMD EPYC, Intel Xeon)."]}